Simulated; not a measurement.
{"formula": "In2O3", "space_group": "Ia-3", "property": "a dopant's or impurity's charge states, levels and formation energy", "of": {"defect": "F on O's site"}, "series": ["Guests on O's site in In2O3 (Ia-3)", "F on O's site in different crystals"], "results": {"r²SCAN": {"method": {"name": "r²SCAN supercell at one k-point, searched from several starting structures in PBEsol, corrected for its size, and set against HSE06's band edges, with the energies of the states that are stable or nearly so from a larger supercell of 160 atoms", "program": "VASP 6.6.1 for the supercells and the alignment of the band edges, and our DFT code for the host's permittivities, gap in HSE06 and competing phases, with our own scripts for the search, the relaxations and the size correction", "known_error": "As it's run here, 16 levels of single donors were 0.12 eV from measured ones on average, or 39% of their mean depth. It gave no value for 4 more, which may be the harder ones. The tests of the method as it's run here weren't blind: the calculation, and our rules for which values count, were refined after results on those cases had been seen, though nothing was fitted to them. With earlier builds and no larger supercell, a blind test missed our pass mark on 20 donors, whose depths were 0.15 eV from measured ones on average (75% of the mean depth). Formation energies were checked only for 8 interstitial 3d metals in Si, and were 0.43 eV (16%) from measured ones on average, and mostly too low.", "formation_energies": "They are VASP's, all lowered by 0.08 eV, which is our DFT code's difference from it on single points at a charge of +1, each with its own elements. That is because VASP's PAW files here are lighter."}, "values": {"host_band_gap_in_HSE06_eV": 2.6, "stable_charges": [1, 0], "further_charges_may_be_stable": true, "transition_levels": [{"charges": "+1/0", "rests_on": "a hydrogen-like model with r²SCAN's band mass", "above_valence_band_eV": 2.58, "below_conduction_band_eV": 0.03, "kind": "shallow donor"}], "formation_energy_with_fermi_level_at_valence_band_top_eV": {"+1": -2.89, "0": -0.31}, "formation_energy_with_fermi_level_in_mid_gap_eV": -1.58, "growth_for_these_energies": {"favours_the_defect": "most", "chemical_potentials_from_elements_at_0_K_eV": {"F": -3.83, "O": -3.07}, "in_equilibrium_with": ["solid InO from Alexandria", "solid InOF from the Materials Project"]}}, "bader_charges": {"method": "Bader's partition of r²SCAN's density in our DFT code, on VASP's structures and spins, in units of e. They are usually much smaller than formal charges.", "by_the_cell's_charge": {"+1": {"guest": -0.81, "atom_that_it_replaces": -1.3, "nearest_neighbours": [{"element": "In", "count": 4, "mean_charge": 1.97, "in_the_perfect_crystal": 1.96}]}}}, "second_code": {"method": "Our DFT code repeated the stable states in r²SCAN as single points on VASP's structures and spins, with its own PAW files and its own energies of the elements. It then searched each for a lower electronic state, with the spin free and the atoms held. The structures, the band edges, any change in a larger supercell and any hydrogen-like estimate are taken from the first calculation, so those aren't checked.", "formation_energy_from_the_elements_in_mid_gap": {"VASP_eV": -2.25, "dft_eV": -2.34, "difference_as_percent": -3.7}, "search_by_charge": {"+1": "It found no state more than 0.05 eV lower."}}}, "HSE06": {"method": {"name": "HSE06 supercell at one k-point, with the atoms relaxed from where r²SCAN left them after a search in PBEsol, and corrected for its size, with r²SCAN's changes of energy in a larger supercell of 160 atoms", "program": "Our DFT code, after the semilocal runs in VASP 6.6.1, with our own scripts for the search, the relaxations and the size correction", "known_error": "As it's run here, 19 levels of single donors were 0.10 eV from measured ones on average, or 32% of their mean depth. It gave no value for 1 more, which may be the harder ones. The tests of the method as it's run here weren't blind: the calculation, and our rules for which values count, were refined after results on those cases had been seen, though nothing was fitted to them. With an earlier build of VASP, no larger supercell and the atoms held, a blind test missed our pass mark on 20 donors, whose depths were 0.13 eV from measured ones on average (59% of the mean depth)."}, "values": {"host_band_gap_eV": 2.61, "stable_charges": [1, 0], "further_charges_may_be_stable": true, "transition_levels": [{"charges": "+1/0", "rests_on": "a hydrogen-like model with r²SCAN's band mass", "above_valence_band_eV": 2.58, "below_conduction_band_eV": 0.03, "kind": "shallow donor"}]}}, "DD-RSH-CAM": {"method": {"name": "DD-RSH-CAM supercell at one k-point, with the atoms relaxed from where r²SCAN left them after a search in PBEsol, and corrected for its size, with r²SCAN's changes of energy in a larger supercell of 160 atoms", "program": "Our DFT code, after the semilocal runs in VASP 6.6.1, with our own scripts for the search, the relaxations and the size correction", "known_error": "As it's run here, 20 levels of single donors were 0.15 eV from measured ones on average, or 50% of their mean depth, and mostly too deep. The tests of the method as it's run here weren't blind: the calculation, and our rules for which values count, were refined after results on those cases had been seen, though nothing was fitted to them. With an earlier build of VASP, no larger supercell and the atoms held, a blind test missed our pass mark on 17 donors, whose depths were 0.19 eV from measured ones on average (79% of the mean depth)."}, "values": {"host_band_gap_eV": 3.68, "stable_charges": [1, 0], "further_charges_may_be_stable": true, "transition_levels": [{"charges": "+1/0", "rests_on": "a hydrogen-like model with r²SCAN's band mass", "above_valence_band_eV": 3.65, "below_conduction_band_eV": 0.03, "kind": "shallow donor"}]}}}, "agreement": "The functionals r²SCAN, HSE06 and DD-RSH-CAM agree that this defect can turn positive (a donor level), and that it is stable at a charge of +1 and 0. A level counts here however deep it is, and needn't dope the crystal. Further charges may be stable in each. The one level that can be compared is (+1/0): r²SCAN, HSE06 and DD-RSH-CAM make it shallow by the same hydrogen-like model, and differ by under 1% of the gap. These results aren't independent: the hybrids start from r²SCAN's structures and spins, or from each other's, and try no other charge, and r²SCAN takes HSE06's band edges.", "formation_energy_from_the_elements_in_mid_gap": {"about": "The guest comes from its element at 0 K, and any atom that it replaces returns to its own, so no compound limits their chemical potentials. The Fermi level is in the middle of HSE06's gap, and each method has its own lowest charge there. The elements have r²SCAN's structures and magnetic orders in each method, but for weak moments and moves worth under 0.05 eV, and any change that r²SCAN found in a larger supercell is added in each. Unless it's noted otherwise, the r²SCAN and rev-vdW-DF2 values are VASP's, shifted by our DFT code's difference from it on single points in r²SCAN. The HSE06 value comes from the same code and supercells as its levels, with no dispersion forces. The rev-vdW-DF2 value comes from single points in VASP on r²SCAN's structures and spins, at each charge within 0.5 eV of the lowest in r²SCAN. HSE06's and rev-vdW-DF2's formation energies haven't been checked against measurements.", "r²SCAN": {"program": "VASP, shifted towards our DFT code", "charge": 1, "energy_eV": -2.34}, "HSE06": {"program": "our DFT code", "charge": 1, "energy_eV": -2.36, "by_charge_with_fermi_level_at_valence_band_top_eV": {"+1": -3.66}}, "rev-vdW-DF2": {"program": "VASP, shifted towards our DFT code", "charge": 1, "energy_eV": -2.13}, "agreement": {"on_the_sign": "they agree", "spread_eV": 0.23, "spread_as_percent_of_the_mean_size": 10}}, "explaining_quantities": {"about": "These are for the first supercell, and the charges that came out stable, except those whose energy is only an estimate. Each functional relaxes from the last one's structure, and stops once it's predicted to gain under 8 meV more (16 in r²SCAN, after its first step), so distances may be a few hundredths of an Å off its own minimum, or still the last one's. One k-point can split bonds that should be equal, by as much as 6% for a soft centre in a narrow gap, and so a splitting of that size doesn't show a real distortion. A guest's move off its site may be false too. Orbitals are Kohn–Sham ones at the supercell's one k-point, which misses the band edges, and count from that functional's own valence-band top with no correction for the cell's charge, so they aren't transition levels. The nearest atoms needn't all be bonded.", "host_band_edges_on_r²SCAN's_structure_with_the_mean_potentials_aligned": {"r²SCAN": {"valence_band_top_eV": 0.0, "conduction_band_bottom_eV": 1.66}, "HSE06": {"valence_band_top_eV": -0.75, "conduction_band_bottom_eV": 1.85}}, "host_static_permittivity_in_r²SCAN_principal_values": [10.5, 10.5, 10.5], "r²SCAN": {"moments_and_shares": "within VASP's atomic spheres", "nearest_atoms_of_the_replaced_atom_Å": {"In": [2.14, 2.18, 2.21, 2.23]}, "by_charge": {"+1": {"nearest_atoms_Å": {"In": [2.24, 2.3, 2.35, 2.41], "O": [2.75, 2.75, 2.78]}, "guest_off_its_site_Å": 0.09, "largest_move_of_a_host_atom_Å": 0.16, "the_cell's_moment_μB": 0, "highest_filled_orbital": {"eV": -0.07, "percent_on_the_guest": 0}, "lowest_empty_orbital": {"eV": 2.49, "percent_on_the_guest": 1}}}}, "HSE06": {"moments_and_shares": "Hirshfeld's and Voronoi's, in our DFT code", "nearest_atoms_of_the_replaced_atom_Å": {"In": [2.14, 2.18, 2.21, 2.23]}, "by_charge": {"+1": {"nearest_atoms_Å": {"In": [2.23, 2.3, 2.35, 2.41], "O": [2.75, 2.75, 2.79]}, "guest_off_its_site_Å": 0.11, "largest_move_of_a_host_atom_Å": 0.15, "the_cell's_moment_μB": 0, "highest_filled_orbital": {"eV": -0.08, "percent_on_the_guest": 0}, "lowest_empty_orbital": {"eV": 3.43, "percent_on_the_guest": 1}}}}, "DD-RSH-CAM": {"moments_and_shares": "Hirshfeld's and Voronoi's, in our DFT code", "nearest_atoms_of_the_replaced_atom_Å": {"In": [2.14, 2.18, 2.21, 2.22]}, "by_charge": {"+1": {"nearest_atoms_Å": {"In": [2.23, 2.3, 2.36, 2.4], "O": [2.74, 2.75, 2.78]}, "guest_off_its_site_Å": 0.1, "largest_move_of_a_host_atom_Å": 0.15, "the_cell's_moment_μB": 0, "highest_filled_orbital": {"eV": -0.08, "percent_on_the_guest": 0}, "lowest_empty_orbital": {"eV": 4.54, "percent_on_the_guest": 1}}}}}, "structure": {"host": {"relaxed_in": "r²SCAN", "relaxed_by": "our DFT code", "cell": {"a": 10.157}, "sites": [["In", "8a", 0, 0, 0], ["In", "24d", 0.2839, 0, 0.25], ["O", "48e", 0.0954, 0.1401, 0.6322]], "starting_structure": "a measured one from the Crystallography Open Database"}, "defect_in_r²SCAN": {"supercell_vectors_Å": [[0.0, 0.0, -10.157], [0.0, 10.157, 0.0], [10.157, 0.0, 0.0]], "the_16_nearest_atoms_from_the_guest_by_charge_Å": {"+1": [["In", -0.97, 1.12, 1.67], ["In", -0.94, -1.58, -1.4], ["In", 1.72, 0.76, -1.4], ["In", 1.34, -1.55, 1.27], ["O", 0.5, -0.13, 2.7], ["O", 0.44, -0.51, -2.67], ["O", 2.73, -0.49, 0.09], ["O", 0.5, -2.76, -0.32], ["O", -1.86, 2.14, 0.06], ["O", 0.5, 2.25, -2.26], ["O", -2.33, -0.17, -2.26], ["O", -2.26, -0.5, 2.34], ["O", -2.25, -2.43, 0.1], ["O", 0.42, 2.64, 2.36], ["O", 2.74, 2.27, -0.33], ["In", -0.93, 1.06, -3.5]]}}}, "notes": {"on all the methods": ["Charges from +1 to −1 were calculated, in a supercell of 80 atoms whose images lie 10.2 Å apart. There, at one mean-value k-point, away from Γ, VASP relaxed 18 defect structures with PBEsol, and then, with r²SCAN, the best at each charge that the defect held. A relaxation stops, often at its first step in the second functional, once it is predicted to gain under 4 meV more in the first or 8 meV in the second (16 after its first step), and that gain is counted. One that runs out of steps may have up to 50 meV left. The size correction (after Kumagai and Oba) uses a static permittivity of 10.5. Of the structures in PBEsol, 4 began from random distortions, at a charge of +1. Where PBEsol left other forms near the best there, the lowest few were relaxed in r²SCAN too. That stage found no clearly lower state that is counted.", "At a charge of −1 the extra electrons spread widely from each of the search's usual starting structures that settled in PBEsol, whose conduction band lies too low. So four distorted starting structures were relaxed again at a k-point where that band lies 1.64 eV higher. None gave a settled structure with those electrons localised in the gap. A DX centre isn't ruled out.", "Only the nearest neighbours are listed, so longer bonds may be left out.", "Every value leaves out spin–orbit coupling, which in r²SCAN hardly changes the host's gap.", "The host was relaxed with its symmetry kept. On a coarser k-mesh that both codes took, VASP's gap with the supercell's PAW files differs from our DFT code's in HSE06 by +0.003 eV (+0.1%), and in DD-RSH-CAM by −0.003 eV (−0.1%).", "DD-RSH-CAM's share of exact exchange comes from the electronic permittivity in r²SCAN, and wasn't made self-consistent. Fitted to the screening in the random-phase approximation on r²SCAN's bands, its inverse range is 1.40 Å⁻¹.", "The search can still miss a lower structure. In 91 settled defects of a random sample, twelve further random starting structures at each charge that they held lowered the least energy at some Fermi level by over 0.1 eV in 11, in r²SCAN's first supercell. The median of those falls was 0.4 eV (17% of the gap), and the largest 1.9 eV. Counting unstable charges too, 27 of 424 states fell by over 0.1 eV. This record's values include no such further random structures.", "To scale any error here, 0.1 eV is 3.8% of this crystal's gap in HSE06. The tests and other runs of ours that the methods' notes cite mostly used earlier builds of the programs."], "on r²SCAN": ["Its formation energy is below zero at every Fermi level, so either the crystal takes up this defect in bulk, or a competing phase that would limit it isn't listed.", "Aligned by the mean electrostatic potential, HSE06's valence-band top lies 0.75 eV below r²SCAN's, and its conduction-band bottom 0.19 eV above r²SCAN's, whose gap is 1.66 eV with the supercell's settings. Unless it is said below, a deep level stays put while those edges move, so its depth changes by that edge's shift.", "With r²SCAN, VASP also relaxed the states that are stable or nearly so in a larger supercell, of 160 atoms whose images lie 14.4 Å apart, and corrected them likewise. That changed their energies by 0.00 eV at +1. The results include those changes, while the structures are the first cell's. Any other charge takes the change of the nearest one that was repeated. Counting from the valence-band top, the first cell alone gave (+1/0) shallow, about 0.026 eV from the conduction-band bottom by a hydrogen-like model.", "The level (+1/0) is shallow: no deeper state of its electron was found by a search that began in PBEsol, and a hydrogen-like model with a calculated band mass of 0.21 free-electron masses binds it by roughly 0.026 eV.", "At a charge of +1, it has 4 In at 2.24 to 2.41 Å, where O had 4 In at 2.14 to 2.23 Å.", "F₂ and O₂ are taken as no richer than at 1000 K and 1 bar, and all else is at 0 K.", "HSE06 often makes so wide a gap too narrow, by a few tenths of an eV or, in the widest, by over 2 eV, so levels may lie further from one edge or both than is given, and one just inside the true gap may be missed. The edges' error also passes into the formation energies of charged states, and of those with a shallow or localised carrier.", "The chemical potentials rest on energies at 0 K in r²SCAN, by our DFT code, of the elements, the host and any competing phases, each relaxed within its symmetry and searched for lower magnetic states in small cells. Those phases were picked from lists of known and predicted crystals by earlier calculations and learned potentials' estimates, so one may have been missed. Unmeasured cells that seem to be only the host with a little of the guest weren't counted.", "The potentials depend on a compound of which our lists have no measured structure. If it isn't really so stable, the defect would usually cost less."], "on HSE06": ["Our DFT code then relaxed the perfect cell and two of the defect's structures in HSE06, on the same lattice. The perfect cell's atoms hardly moved. The valence-band top and the gap of 2.61 eV are HSE06's by our DFT code for the crystal's own cell, whose atoms were relaxed likewise, but on a k-mesh and with its symmetry kept. That hardly changed the gap.", "At each structure's end our DFT code searched for a lower electronic state, with the net spin free. The atoms were held in that search, so it can miss a state that is lower only once they have moved. For the states that count it found none more than 0.03 eV lower.", "With r²SCAN, VASP also relaxed the states that are stable or nearly so in a larger supercell, of 160 atoms whose images lie 14.4 Å apart, and corrected them likewise. That changed their energies by 0.00 eV at +1. HSE06 wasn't run in that cell, and its energies at those charges are given the same changes. Any other charge takes the change of the nearest one that was repeated.", "As the Fermi level rises through the gap, the defect's charge goes from +1 to 0. (+1/0) is shallow: no deeper state of its electron was found, and a hydrogen-like model with a calculated band mass of 0.21 free-electron masses binds it by roughly 0.026 eV. No negative state was found to be stable in the gap.", "Counting from the valence-band top, the study from r²SCAN's energies, in the same gap, has (+1/0) shallow, about 0.026 eV from the conduction-band bottom by a hydrogen-like model.", "At a charge of +1, it has 4 In at 2.23 to 2.41 Å, where O had 4 In at 2.14 to 2.23 Å.", "In HSE06 some of the charge is in a band at a charge of 0, so that state is left out.", "The defect's own relaxation in HSE06 gained 0.01 eV at +1.", "These further numbers aren't settled. A state at a charge of 0 isn't counted, since some of the charge is in a band. If it is counted, then by HSE06's own states, at +1 and 0, (+1/0) lies 0.58 eV inside the conduction band. The energy of so spread an electron depends on the cell. At its one k-point, the perfect crystal's lowest empty level lies 0.93 eV above the conduction-band bottom, and the electron gains up to 0.12 eV by exchange with itself.", "A shallow level's depth isn't the hybrid's own, since the model takes the mass and permittivity that the study in r²SCAN used. HSE06 often makes so wide a gap too narrow, by a few tenths of an eV or, in the widest, by over 2 eV, so levels may lie further from one edge or both than is given, and one just inside the true gap may be missed."], "on DD-RSH-CAM": ["Our DFT code then relaxed the perfect cell and two of the defect's structures in DD-RSH-CAM, on the same lattice. The perfect cell's atoms moved by up to 0.01 Å, which gained 0.03 eV, and the defect's structures were given the same moves beforehand. The valence-band top and the gap of 3.68 eV are DD-RSH-CAM's by our DFT code for the crystal's own cell, whose atoms were relaxed likewise, but on a k-mesh and with its symmetry kept. That hardly changed the gap. DD-RSH-CAM's share of exact exchange falls from 100% at short range to 23% at long range, which is the inverse of the crystal's electronic permittivity, and is half way between at 0.3 Å.", "At each structure's end our DFT code searched for a lower electronic state, with the net spin free. The atoms were held in that search, so it can miss a state that is lower only once they have moved. For the states that count it found none more than 0.03 eV lower.", "With r²SCAN, VASP also relaxed the states that are stable or nearly so in a larger supercell, of 160 atoms whose images lie 14.4 Å apart, and corrected them likewise. That changed their energies by 0.00 eV at +1. DD-RSH-CAM wasn't run in that cell, and its energies at those charges are given the same changes. Any other charge takes the change of the nearest one that was repeated.", "As the Fermi level rises through the gap, the defect's charge goes from +1 to 0. (+1/0) is shallow: no deeper state of its electron was found, and a hydrogen-like model with a calculated band mass of 0.21 free-electron masses binds it by roughly 0.026 eV. No negative state was found to be stable in the gap.", "Counting from the valence-band top, the study from r²SCAN's energies, in HSE06's gap of 2.6 eV, has (+1/0) shallow, about 0.026 eV from the conduction-band bottom by a hydrogen-like model.", "At a charge of +1, it has 4 In at 2.23 to 2.40 Å, where O had 4 In at 2.14 to 2.22 Å.", "In DD-RSH-CAM some of the charge is in a band at a charge of 0, so that state is left out.", "The defect's own relaxation in DD-RSH-CAM gained 0.01 eV at +1.", "These further numbers aren't settled. A state at a charge of 0 isn't counted, since some of the charge is in a band. If it is counted, then by DD-RSH-CAM's own states, at +1 and 0, (+1/0) lies 0.32 eV inside the conduction band. The energy of so spread an electron depends on the cell. At its one k-point, the perfect crystal's lowest empty level lies 0.96 eV above the conduction-band bottom, and the electron gains up to 0.41 eV by exchange with itself.", "A shallow level's depth isn't the hybrid's own, since the model takes the mass and permittivity that the study in r²SCAN used. In our tests on oxides of Zn, Cd or main-group metals, DD-RSH-CAM's gap was usually wider than the measured one, in nine of them by 0.7 eV on average. So this gap may be too wide, and levels may lie nearer one edge or both than is given."]}, "run_times": ["HSE06 single point, with a search for lower states, in our DFT code (80 atoms): 14 s on one H100.", "HSE06 relaxation, with a search for lower states, in our DFT code, 3 runs (80 atoms): 12 to 21 s each on one H200.", "HSE06 band edges of the host in our DFT code (40 atoms): 54 s on 16 vCPUs (AMD EPYC).", "HSE06 relaxation of the host's own cell in our DFT code (40 atoms): 105 s on 8 vCPUs (AMD EPYC).", "HSE06 band edges of the host in our DFT code (40 atoms): 225 s on 8 vCPUs (Intel Xeon).", "DD-RSH-CAM single point, with a search for lower states, in our DFT code (80 atoms): 454 s on 8 vCPUs (AMD EPYC).", "DD-RSH-CAM relaxation, with a search for lower states, in our DFT code, 3 runs (80 atoms): 15 to 31 s each on one H200.", "DD-RSH-CAM band edges of the host in our DFT code (40 atoms): 102 s on 16 vCPUs (AMD EPYC).", "DD-RSH-CAM relaxation of the host's own cell in our DFT code (40 atoms): 226 s on 8 vCPUs (Intel Xeon).", "DD-RSH-CAM band edges of the host in our DFT code (40 atoms): 318 s on 8 vCPUs (AMD EPYC).", "HSE06 single point of a reference in our DFT code, 2 runs (2 atoms): 5 to 10 s each on 8 vCPUs (AMD EPYC).", "r²SCAN single point, with a search for lower states, in our DFT code, 2 runs (80 atoms): 44 to 70 s each on 8 vCPUs (AMD EPYC, Intel Xeon).", "r²SCAN single point of a reference in our DFT code, 2 runs (2 atoms): 5 to 12 s each on 8 vCPUs (AMD EPYC)."]}